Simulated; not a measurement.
{"formula": "WNi2RhPt", "space_group": "P2_1/m", "property": "electric field gradients and quadrupole couplings", "method": {"name": "r²SCAN", "program": "our DFT code", "known_error": "These runs use's own PAW data, which differ from the ground state's."}, "notes": ["The gradients are for atoms at rest. Vzz is the tensor's principal value of largest size. A coupling is the size of eQVzz/h, for the isotope's tabulated quadrupole moment Q (Stone, IAEA, INDC(NDS)-0833, 2021). A site's number counts its element's sites in the structure's order.", "Spin–orbit coupling is left out, which can move the gradients at and beside W and Pt. In our tests it moved some heavy elements' by next to nothing, and Bi's in Bi₂Se₃ by over half.", "We haven't compared a gradient at W and Pt with measurement, so the known error doesn't cover it."], "caution": "Some of these results are doubtful; see the notes after them.", "structure": {"cell": {"a": 4.586, "b": 4.294, "c": 7.024, "beta": 108.41}, "sites": [["W", "2e", 0.0637, 0.25, 0.3156], ["Ni", "2e", 0.261, 0.25, 0.6823], ["Ni", "2e", 0.6666, 0.25, 0.5021], ["Rh", "2e", 0.4886, 0.25, 0.1202], ["Pt", "2e", 0.8668, 0.25, 0.8875]], "relaxed_in": "r²SCAN", "starting_structure": "a calculated one from the Alexandria database"}, "values": {"sites": {"W": {"Vzz_1e21_V_per_m2": -2.59, "asymmetry": 0.43}, "Ni1": {"Vzz_1e21_V_per_m2": 3.07, "asymmetry": 0.66, "isotope": "61Ni", "quadrupole_coupling_size_MHz": 12.0, "highest_NQR_line_MHz": 6.44}, "Ni2": {"Vzz_1e21_V_per_m2": -1.16, "asymmetry": 0.22, "isotope": "61Ni", "quadrupole_coupling_size_MHz": 4.55, "highest_NQR_line_MHz": 2.3}, "Rh": {"Vzz_1e21_V_per_m2": -2.44, "asymmetry": 0.21}, "Pt": {"Vzz_1e21_V_per_m2": -5.62, "asymmetry": 0.6, "Vzz_axis": "at 28° to its shortest bond (to Ni)"}}}, "ground_state": {"method": "r²SCAN", "program": "our DFT code", "energy_above_hull_meV_per_atom": 68, "magnetic_order": "none"}, "notes_on_the_results": {"notes": ["By Löwdin's projections in our DFT code, Pt's d orbitals hold 8.88 electrons, and dxy + dx²−y² − (dxz + dyz)/2 − dz² is −0.04, with z along the axis of Vzz. These counts move charge from anions to cations, so they compare only between sites with like neighbours, and to about 0.03 electron. A positive imbalance makes Vzz more positive, but uneven p orbitals, which aren't counted, often outweigh it.", "The gradient at Pt is what is left of large parts that cancel.", "The gradient at Ni1 and Ni2 is less sure than the known error says. In our repeats of gradients over 0.3 × 10²¹ V/m² that passed our other checks, our DFT code's and VASP's sizes differed by over a quarter at 17 of 48 sites of Ni, against 4% of the sites of most other elements.", "At W, Ni1, Ni2 and Rh, a coarser mesh of k-points may change the gradient by up to a quarter, or by 0.04 × 10²¹ V/m² where it is small."]}, "run_times": {"this_property": ["Our DFT code, r²SCAN single point with electric field gradients (10 atoms, 3,000 k-points): 1.9 min on 16 vCPUs (Intel Xeon).", "Our DFT code, r²SCAN single point with electric field gradients on a coarser k-mesh as a check (10 atoms, 1,400 k-points): 3.0 min on 4 vCPUs (Intel Xeon).", "Our DFT code, r²SCAN single point (10 atoms, 648 k-points): 47 s on 16 vCPUs (Intel Xeon).", "Together these used 54 vCPU-minutes."]}}